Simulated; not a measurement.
{"reaction": "MoO2I2 + H2 → MoO2HI + HI", "what": "Exchange of I in diiododioxomolybdenum with H2, in the gas", "about": "Each species is calculated as one uncharged molecule in vacuum, in its lowest form found, whatever its form in a real solid, liquid or vapour. Molecules are chosen to fill series, and some have never been made.", "series": ["Exchange of X in MoO2X2 with H2, in the gas", "Exchange of I in MoO2I2 with a co-reactant, in the gas"], "method": {"program": "The DFT code, in Gaussian basis sets, with all electrons and scalar relativity (X2C).", "structures": "Shapes, conformers and spins were searched with the learned potential OrbMol-v2. The lowest few of each spin were then relaxed in PBE0-D3(BJ), which also gave the harmonic vibrations. That used x2c-TZVPPall on C and H, and the energies' basis on other atoms.", "energies": "Single points on those structures, each with a search for lower electronic states, in x2c-TZVPPall (quadruple zeta from K on) with added diffuse functions, and with no counterpoise correction. Open shells are unrestricted, and so is a singlet where that lowers it. Each species has the spin that is lowest in ωB97M-V, which is the main method. ωB97M(2) is a double hybrid.", "CCSD(T)": "On restricted Hartree–Fock orbitals, in x2c-TZVPPall, plus MP2's change on going to x2c-QZVPPall with added diffuse functions. Hf to Hg instead have cc-pwCVTZ-PP and cc-pwCVQZ-PP, with core potentials. The valence is correlated, with any shells just under it, and the rest is frozen. It isn't extrapolated to a complete basis.", "thermal_terms": "An ideal gas at 1 bar, of rigid rotors with PBE0-D3(BJ)'s unscaled harmonic vibrations. The entropy of modes under about 100 cm⁻¹ is damped by Grimme's formula. Only one conformer counts, so entropies and free energies of floppy molecules are rough. All the methods share these terms, and the spin–orbit shift.", "charges_and_bond_orders": "Intrinsic charges and spin populations come from the DFT code's own form of intrinsic atomic orbitals, and bond orders are Wiberg–Mayer indices in similar orbitals.", "spin_orbit_coupling": "Its shift is that of self-consistent two-component PBE0, in a triple-zeta basis with spin–orbit core potentials on heavy atoms. A light degenerate radical has its first-order lowering instead, and a free F, Cl or Br atom has its hydride's shift plus that lowering (an atom's from the DFT code's built-in PBE atom)."}, "check_against_measurements": "This reaction counts as unchecked, as the check had too few cases like it. On 30 measured exchange enthalpies (nearly all the mean, per ligand, of replacing all of a centre's halides, methyls or hydrides with HF or water), ωB97M-V is off by a mean of 5 kJ/mol (11%), and passes the marks that were set beforehand.", "check_of_the_search": "Of 139 random reactions that were searched again, with 2.5 times the effort and other random starts, 0 of 263 species and 2 of 32 saddles came out over 4 kJ/mol lower. The largest fall in a barrier was 41 kJ/mol (13%). The reaction enthalpies moved by a mean of 0.1 kJ/mol (0.04%). That leaves out 1 whose repeat hadn't ended.", "products_less_reactants": {"enthalpy_at_298_K_kJ_per_mol": {"ωB97M-V": 115.3, "PBE0-D3(BJ)": 129.0, "r²SCAN-D4": 139.3, "ωB97M(2)": 136.6, "CCSD(T)": 128.3}, "agreement": "The 5 values agree on its sign. They span 24 kJ/mol, or 21% of ωB97M-V's.", "its_parts_kJ_per_mol": {"ωB97M-V electronic energy": 115.1, "spin–orbit shift": 0.8, "PBE0-D3(BJ) zero-point energy": 3.5, "heating to 298 K": -4.0}, "PBE0-D3(BJ)_entropy_at_298_K_J_per_mol_K": 36, "ωB97M-V_Gibbs_energy_at_1_bar_kJ_per_mol": {"298 K": 105, "500 K": 97, "700 K": 90}, "D3(BJ)_dispersion's_part_of_PBE0's_value_kJ_per_mol": 7.4}, "barrier": {"path": "One step, in the reactant's spin, in which one molecule of the co-reactant binds to the centre, and passes a hydrogen to the leaving ligand's donor atom. No other mechanism was searched, and one may be faster.", "search": "It's the lowest found in 16 tries with the learned potential OrbMol-v2, refined in ωB97M-V. It was followed downhill to both sides in ωB97M-V too.", "check_against_measurements": "This kind of step is unchecked, as the check had no such case. A check on 9 measured activation energies (of β-hydride elimination from alkyls of B, Al and Ga, and of the decay of SiH4, Si2H6 and GeH4) missed its marks, as only 5 gave a saddle in PBE0. With ωB97M-V added for such saddles, 9 of the same cases give one, and ωB97M-V is off by a mean of 10 kJ/mol (6.3%), and most on Si2H6, whose saddle lies under its products. Its changes between like molecules are 83% off, and too few are clear for a verdict.", "notes": ["PBE0-D3(BJ) gave no saddle here that could be followed down to both sides, so for this barrier the structures and vibrations of the saddle and the reactants are ωB97M-V's."], "from_the_separate_reactants_to_the_saddle_without_tunnelling": {"enthalpy_at_298_K_kJ_per_mol": {"ωB97M-V": 145.9, "PBE0-D3(BJ)": 136.0, "r²SCAN-D4": 143.7, "ωB97M(2)": 155.0, "CCSD(T)": 148.6}, "agreement": "The 5 values agree on its sign. They span 19 kJ/mol, or 13% of ωB97M-V's.", "its_parts_kJ_per_mol": {"ωB97M-V electronic energy": 148.9, "spin–orbit shift": 0.3, "ωB97M-V zero-point energy": 3.5, "heating to 298 K": -6.8}, "ωB97M-V_entropy_at_298_K_J_per_mol_K": -106, "ωB97M-V_Gibbs_energy_at_1_bar_kJ_per_mol": {"298 K": 178, "500 K": 201, "700 K": 224}, "D3(BJ)_dispersion's_part_of_PBE0's_value_kJ_per_mol": -5.5}, "saddle_in_ωB97M-V_with_PBE0's_charges_and_orders": {"imaginary_wavenumber_cm⁻¹": 334, "breaking": [{"bond": "H–H", "length_Å": 1.232, "order": 0.22}, {"bond": "Mo–I", "length_Å": 3.161, "order": 0.31}], "forming": [{"bond": "I–H", "length_Å": 1.732, "order": 0.67}, {"bond": "Mo–H", "length_Å": 1.759, "order": 0.51}], "moving_hydrogen's_intrinsic_charge_e": 0.07, "centre's_intrinsic_charge_e": 1.38, "atoms_Å": "Mo 0.000 0.000 0.000; O 1.349 -0.956 0.172; O 0.455 1.401 -0.757; I -0.566 0.580 2.534; I -3.151 -0.132 -0.206; H -0.597 -0.911 -1.381; H -1.775 -0.712 -1.082"}}, "rates": {"method": "Transition-state theory for this one path, with no tunnelling or recrossing, for a free precursor molecule in 100 Pa of the co-reactant. It's capped where the step or its reverse would outrun the collisions of hard spheres 5 Å across. It's the forward rate alone, in the high-pressure limit, so a small molecule at a reactor's pressure can be far slower, and a surface far faster. The rates aren't checked against measurements, and an error of 10 kJ/mol changes one 8-fold at 300 °C. The methods share their entropies, whose error can be tenfold too, and isn't in the spread.", "200 °C": {"log10_of_the_rate_per_s": {"ωB97M-V": -11.8, "PBE0-D3(BJ)": -10.7, "r²SCAN-D4": -11.6, "ωB97M(2)": -12.8, "CCSD(T)": -12.1}, "spread_across_methods_in_powers_of_ten": 2.1, "in_ωB97M-V": {"set_by": "the saddle", "ΔH_kJ_per_mol": 144, "log10_of_the_prefactor_of_exp(−ΔH/RT)_per_s": 4.1}}, "300 °C": {"log10_of_the_rate_per_s": {"ωB97M-V": -9.0, "PBE0-D3(BJ)": -8.1, "r²SCAN-D4": -8.8, "ωB97M(2)": -9.8, "CCSD(T)": -9.2}, "spread_across_methods_in_powers_of_ten": 1.7, "in_ωB97M-V": {"set_by": "the saddle", "ΔH_kJ_per_mol": 143, "log10_of_the_prefactor_of_exp(−ΔH/RT)_per_s": 4.1}}, "400 °C": {"log10_of_the_rate_per_s": {"ωB97M-V": -7.0, "PBE0-D3(BJ)": -6.2, "r²SCAN-D4": -6.8, "ωB97M(2)": -7.7, "CCSD(T)": -7.2}, "spread_across_methods_in_powers_of_ten": 1.5, "in_ωB97M-V": {"set_by": "the saddle", "ΔH_kJ_per_mol": 143, "log10_of_the_prefactor_of_exp(−ΔH/RT)_per_s": 4.1}}}, "species": [{"species": "MoO2I2", "name": "diiododioxomolybdenum", "formula": "I2MoO2", "spin": "singlet", "starts_relaxed": {"by the learned potential": 16, "by DFT, until clearly higher": 3}, "in_PBE0-D3(BJ)": {"bonds_to_the_centre": [{"ligand": "O", "count": 2, "distances_Å": {"Mo–O": 1.662}, "bond_order": 1.87, "relaxed_force_constant_N_per_m": 859, "ligand's_intrinsic_charge_e": -0.46}, {"ligand": "I", "count": 2, "distances_Å": {"Mo–I": 2.599}, "bond_order": 0.93, "relaxed_force_constant_N_per_m": 194, "ligand's_intrinsic_charge_e": -0.23}], "angles_degrees": {"I–Mo–I": [111], "I–Mo–O": [109], "O–Mo–O": [108]}, "centre's_charge_e": {"intrinsic": 1.37, "Bader": 2.2}, "dipole_moment_D": 1.8, "highest_filled_level_eV": -8.28, "orbital_gap_eV": 4.35, "zero_point_energy_kJ_per_mol": 21.2, "entropy_at_298_K_J_per_mol_K": 374, "strongest_harmonic_infrared_bands_[cm⁻¹,km/mol]": [[209, 4], [312, 65], [379, 2], [1023, 149], [1062, 146]], "atoms_Å": "Mo 0.000 0.000 0.000; O 1.227 -0.887 -0.685; O 0.528 1.570 0.131; I -0.523 -0.934 2.368; I -2.092 -0.084 -1.540"}}, {"species": "H2", "name": "hydrogen", "formula": "H2", "smiles": "[H][H]", "spin": "singlet"}, {"species": "MoO2HI", "name": "hydridoiododioxomolybdenum", "formula": "HIMoO2", "spin": "singlet", "starts_relaxed": {"by the learned potential": 16, "by DFT, until clearly higher": 3}, "in_PBE0-D3(BJ)": {"bonds_to_the_centre": [{"ligand": "O", "count": 2, "distances_Å": {"Mo–O": 1.662}, "bond_order": 1.89, "relaxed_force_constant_N_per_m": 866, "ligand's_intrinsic_charge_e": -0.47}, {"ligand": "H", "count": 1, "distances_Å": {"Mo–H": 1.707}, "bond_order": 0.77, "relaxed_force_constant_N_per_m": 220, "ligand's_intrinsic_charge_e": -0.22}, {"ligand": "I", "count": 1, "distances_Å": {"Mo–I": 2.597}, "bond_order": 0.93, "relaxed_force_constant_N_per_m": 194, "ligand's_intrinsic_charge_e": -0.26}], "angles_degrees": {"H–Mo–I": [111], "H–Mo–O": [105], "I–Mo–O": [114], "O–Mo–O": [109]}, "centre's_charge_e": {"intrinsic": 1.41, "Bader": 2.24}, "dipole_moment_D": 1.96, "highest_filled_level_eV": -8.6, "orbital_gap_eV": 4.69, "zero_point_energy_kJ_per_mol": 37.1, "entropy_at_298_K_J_per_mol_K": 335, "strongest_harmonic_infrared_bands_[cm⁻¹,km/mol]": [[231, 20], [592, 8], [1032, 185], [1071, 137], [1949, 91]], "atoms_Å": "Mo 0.000 0.000 0.000; O 1.261 -0.913 -0.583; O 0.529 1.558 0.235; H -0.278 -0.604 1.573; I -2.157 -0.164 -1.438"}}, {"species": "HI", "name": "hydrogen iodide", "formula": "HI", "smiles": "I", "spin": "singlet"}], "run_times": ["search over shapes, conformers and spins, with the learned potential OrbMol-v2, 4 runs (2 to 5 atoms): 10 to 19 s each on 4 vCPUs (AMD EPYC, Intel Xeon).", "PBE0-D3(BJ) relaxations and vibrations, in the DFT code, 4 runs (2 to 5 atoms): 3 to 450 s each on 4 vCPUs (AMD EPYC).", "single points in four functionals, with PBE0's charges and bond orders, in the DFT code, 7 runs (2 to 7 atoms): 7 to 104 s each on 4 vCPUs (AMD EPYC).", "PBE0 single points without and with spin–orbit coupling, in the DFT code, 7 runs (2 to 7 atoms): 3 to 10 s each on 4 vCPUs (AMD EPYC).", "CCSD(T) in a triple-zeta basis, and MP2 in a quadruple-zeta one, in the DFT code, 3 runs (5 to 7 atoms): 34 to 54 s each on 16 vCPUs (AMD EPYC).", "CCSD(T) in a triple-zeta basis, and MP2 in a quadruple-zeta one, in the DFT code, 3 runs (2 atoms): 3 s each on 4 vCPUs (AMD EPYC).", "CCSD(T) in a triple-zeta basis, and MP2 in a quadruple-zeta one, in the DFT code (5 atoms): 25 s on 8 vCPUs (AMD EPYC).", "search for the saddle point, with the learned potential OrbMol-v2 (7 atoms): 84 s on 4 vCPUs (AMD EPYC).", "PBE0-D3(BJ) saddle search and vibrations, in the DFT code (7 atoms): 965 s on 4 vCPUs (AMD EPYC).", "ωB97M-V saddle search, relaxations and vibrations, in the DFT code (7 atoms): 1,382 s on 8 vCPUs (AMD EPYC)."]}